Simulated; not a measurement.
{"formula": "AgGa2Se4", "space_group": "P-42m", "property": "relaxed structure and formation energy", "method": {"name": "r²SCAN+rVV10", "program": "dft"}, "notes": ["A learned potential took the relaxation's first steps, and DFT finished it. No distortion of lower symmetry was looked for, except any that an order of spins or orbitals brings, so the crystal may be unstable against one.", "The hull is built from a list of measured and predicted phases of these elements, in the same method. Most of those were relaxed by a learned potential and then loosely by DFT, which in a few left the potential's cell as it was.", "In our tests the cohesive energies of 22 transition metals missed by 0.4 eV per atom on average, and a compound carries its elements' errors in proportion.", "The states at the Fermi level are averaged over about 0.1 eV.", "The formation energy is relative to fcc Ag, α-Ga and trigonal Se.", "Our list of phases has no other structure of this formula, so none was compared."], "values": {"formation_energy_eV_per_atom": -0.481, "energy_above_hull_meV_per_atom": 61, "cohesive_energy_eV_per_atom": 3.34, "band_gap_eV": 0.0, "states_at_fermi_level_per_eV_per_atom": 0.48, "unenhanced_sommerfeld_coefficient_mJ_per_K2_per_mol_of_atoms": 1.14, "density_g_per_cm3": 5.37, "volume_Å3_per_atom": 24.88, "magnetic_order": "none", "dimensions_of_bonding": 3, "is_polar": false, "nearest_neighbours_Å": {"Ga–Se": 2.41, "Ag–Se": 2.59}, "neighbours": {"Ag": "4 Se at 2.59 Å [AgSe₄ tetrahedron, angles 104 to 113°]", "Ga": "4 Se at 2.41 Å [GaSe₄ tetrahedron, angles 102 to 120°]", "Se": "2 Ga at 2.41 Å and 1 Ag at 2.59 Å"}, "shortest_distances_of_other_pairs_Å": {"Ga–Ga": 3.74}, "lowest_mixture_of_other_formulas": [{"formula": "AgGaSe2", "space_group": "I-42d", "share_of_atoms": 0.571, "formation_energy_eV_per_atom": -0.515, "structure_is_from": "the Materials Project"}, {"formula": "Ga2Se3", "space_group": "Cc", "share_of_atoms": 0.357, "formation_energy_eV_per_atom": -0.694, "structure_is_from": "the Materials Project"}, {"formula": "Se", "share_of_atoms": 0.071}], "energy_above_that_mixture_meV_per_atom": 61}, "structure": {"cell": {"a": 5.284, "c": 6.237}, "sites": [["Ag", "1a", 0, 0, 0], ["Ga", "2f", 0.5, 0, 0.5], ["Se", "4n", 0.2726, 0.2726, 0.2574]], "relaxed_in": "r²SCAN+rVV10", "before_relaxation": {"source": "a calculated one from the Alexandria database", "space_group": "P-42m", "cell": {"a": 5.367, "c": 6.39}, "sites": [["Ag", "1a", 0, 0, 0], ["Ga", "2f", 0.5, 0, 0.5], ["Se", "4n", 0.2711, 0.2711, 0.2598]]}}, "notes_on_the_results": {"notes": ["Through its 4 Se, Ag shares corners with 8 Ga. Through its 4 Se, Ga shares corners with 4 Ag and 4 Ga (Ga–Se–Ga 102°).", "No lower state came from starting with parallel spins."], "on_the_method": {"known_error": "On compounds with a large volume per atom in our tests, it missed measured formation enthalpies by 0.06 eV per atom and volumes by 1.7% on average. Its competing phases and elements may have used any of our builds. Put on one zero, their energies agreed within 0.13 meV per atom in nine of ten, but about one magnetic run in fifty ended in another state."}}, "run_times": {"relaxation_and_ground_state": ["The learned potential PET-MAD, first guess at the structure, which DFT may not use (7 atoms): 12 s on 4 vCPUs (Intel Xeon).", "r²SCAN+rVV10 single point, 5 runs (7 atoms): from 10 s (192 k-points, light settings) to 20 s (490 k-points) on 4 vCPUs (AMD EPYC), summing to 74 s.", "r²SCAN+rVV10 relaxation (7 atoms, 200 k-points, 6 steps): 22 s on 4 vCPUs (AMD EPYC).", "r²SCAN+rVV10 single point with band energies (7 atoms, 256 k-points, bands at 138 k-points): 11 s on 16 vCPUs (AMD EPYC).", "Together these used 10 vCPU-minutes."]}}